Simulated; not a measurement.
{"formula": "BaW2TeO9", "space_group": "P2_1", "property": "point defect", "of": {"defect": "Te on W's site", "site": ["W", "2a", 0.2797, 0.5201, 0.2638]}, "method": {"name": "HSE06 supercell at one k-point, with the atoms held where r²SCAN left them after a search in PBEsol, and corrected for its size", "program": "VASP 6.6.1, with our DFT code for the band gap and the permittivities, and pydefect 0.10.1 for the correction", "known_error": "This sort of defect wasn't checked systematically, but donors' levels deeper than 0.1 eV were 0.3 eV from measured ones on average, and anion vacancies' 0.5 eV; it binds localised holes less deeply than our study in r²SCAN, by up to 2 eV in the widest gaps."}, "notes": ["An electron that might trap itself beside it wasn't sought. This Te has no valence electron left to give once the defect's charge is 0, so at +2 the further holes are on the host's atoms. Only the nearest neighbours are listed, so longer bonds may be left out.", "The remaining notes are on the crystal's structure and ground state.", "A real form can lie above another if it is made at high pressure or temperature. DFT can also misrank two forms, as r²SCAN puts rutile above anatase, and hcp Co above bcc.", "In a wide-gap oxide of Ti, V, Nb, Ta, Mo or W, the gap in r²SCAN is typically 0 to 15% below the measured edge of absorption, by our tests."], "caution": "Some of these results are doubtful; see the notes after them.", "values": {"host_band_gap_eV": 4.61, "stable_charges": [2, 0, -2], "transition_levels": [{"charges": "+2/0", "above_valence_band_eV": 0.97, "below_conduction_band_eV": 3.64}, {"charges": "0/-2", "above_valence_band_eV": 3.16, "below_conduction_band_eV": 1.45}]}, "structure": {"cell": {"a": 5.518, "b": 7.471, "c": 8.914, "beta": 90.38}, "sites": [["Ba", "2a", 0.2339, 0, 0.4372], ["W", "2a", 0.2797, 0.5201, 0.2638], ["W", "2a", 0.2777, 0.6985, 0.8243], ["Te", "2a", 0.1231, 0.2588, 0.9134], ["O", "2a", 0.0117, 0.144, 0.7037], ["O", "2a", 0.0399, 0.4813, 0.8289], ["O", "2a", 0.0494, 0.3413, 0.1254], ["O", "2a", 0.2074, 0.6779, 0.0564], ["O", "2a", 0.2123, 0.7195, 0.6314], ["O", "2a", 0.2692, 0.3719, 0.416], ["O", "2a", 0.4668, 0.9047, 0.8562], ["O", "2a", 0.4826, 0.0463, 0.1712], ["O", "2a", 0.478, 0.6844, 0.3334]], "relaxed_in": "r²SCAN", "starting_structure": "a measured one from the Crystallography Open Database"}, "ground_state": {"method": "r²SCAN", "program": "our DFT code", "energy_above_hull_meV_per_atom": 8, "magnetic_order": "none"}, "notes_on_the_results": {"notes": ["Charges from +2 to −2 were calculated, in a supercell of 104 atoms whose images lie 11.6 Å apart. There, at one mean-value k-point, away from Γ, VASP relaxed 19 defect structures with PBEsol, and then, with r²SCAN, the best at each charge that the defect held. A relaxation stops, often at its first step in the second functional, once it is predicted to gain under 4 meV more in the first or 8 meV in the second, and that gain is counted. One that runs out of steps may have up to 50 meV left. The size correction (after Kumagai and Oba) uses a static permittivity of 13 to 23 by axis. Of two sites it is on the one that is lowest at a charge of 0, by 0.05 eV in PBEsol. Its other charges were started only there, and on another site its levels may differ.", "VASP then ran HSE06 on five of the defect's structures and on the perfect cell, with the atoms held. Those are the states that were stable in r²SCAN or might become so, and the hybrid hasn't tested any other charge. The valence-band top is the perfect cell's highest level, moved by r²SCAN's step from its k-point to the true top, and the gap of 4.6 eV is HSE06's by our DFT code. These values leave out spin–orbit coupling, which narrows the ground state's gap by 0.08 eV.", "As the Fermi level rises through the gap, the defect's charge goes from +2 to 0, then −2. (+2/0) lies 0.97 eV above the valence-band top and 3.64 eV below the conduction-band bottom. It takes more than one electron at once (negative U), and there the charge +1 lies 0.13 eV higher. (0/−2) lies 3.16 eV above the valence-band top and 1.45 eV below the conduction-band bottom. It takes more than one electron at once (negative U), and there the charge −1 lies 0.42 eV higher.", "Counting from the valence-band top, the study from r²SCAN's energies, in the same gap, has (+2/+1) unsettled at 0.56 eV; (+1/0) at 1.35 eV; (0/−2) at 3.19 eV. That study's energy at a charge of +1 isn't plain r²SCAN's, whose self-interaction tends to spread a carrier. The trapped hole's energy is taken from its orbital, as calculated in the same structure without that carrier.", "At a charge of 0, it has 6 O at 1.84 to 2.10 Å, where W had 6 O at 1.75 to 2.23 Å. At a charge of −2, it has 3 O at 1.88 to 1.97 Å, where W had 4 O at 1.75 to 1.97 Å (of which 1 O is now 2.59 Å away), and one O atom has moved 0.9 Å away from the defect's site. At a charge of +2, it has 6 O at 1.82 to 2.03 Å, where W had 4 O at 1.75 to 1.97 Å, and lies 0.5 Å off the site, and one O atom has moved 1.1 Å off its site.", "At a charge of +1, HSE06 leaves a force of 0.9 eV/Å, net of any in the perfect cell, on an atom of a localised state that misses being stable by 0.13 eV, so that state might gain up to some tenths of an eV by relaxing. With self-interaction taken out, the study in r²SCAN traps a hole 1.35 eV from the valence-band top, at a charge of +1. Methods can differ by half an eV or more on such a carrier, even on one structure.", "In the study in r²SCAN, but for the move of the valence-band top to HSE06's, the last hole at a charge of +2 is bound hardly more deeply, if at all, than one that traps itself in the perfect crystal, which gains 0.71 eV with its self-interaction avoided. So it may belong or pass to the host, and that charge may not be stable. In such a compound of W, HSE06's gap may be too wide as well as too narrow, and the levels' depths err with it.", "The remaining notes are on the crystal's structure and ground state.", "The crystal lies 8 meV per atom above another structure of this formula, in space group Pnma."]}, "run_times": {"this_property": ["Our DFT code, HSE06 single point with band energies (26 atoms, 16 k-points, bands at 5 k-points): 3.2 min on 16 vCPUs (AMD EPYC).", "Our DFT code, r²SCAN single point with band energies (26 atoms, 48 k-points, bands at 4 k-points): 15 s on 16 vCPUs (AMD EPYC).", "Our DFT code, r²SCAN DFPT Γ-point phonons, permittivity and Born charges with their ground state (26 atoms, 24 k-points, further k-points of its own for the field's response): 88 s on 16 vCPUs (AMD EPYC).", "pydefect, finite-size charge corrections, 29 runs: 2 to 6 s each on 4 vCPUs (AMD EPYC), summing to 91 s.", "Its runs, timed or not, include those on the perfect crystal, and the semilocal search for the defect's structures."]}}